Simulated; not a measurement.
{"material": "amorphous Sb₁₈Se₅₃S₂₉", "nominal_atomic_percent": {"S": 29.0, "Sb": 18.0, "Se": 53.0}, "how_its_cells_were_made": "A learned potential (a NEP) cooled 6 melts of about 100 atoms (starting temperature 1200 K) at 0.7 K/ps, under 0.3 GPa, and another, PET-MAD, annealed them. VASP, in r²SCAN+rVV10 without spin, then relaxed each glass's atoms and volume at 0 K. The melts were cooled under a load, which was chosen to bring six trial glasses near their measured densities. So fast a quench leaves more disorder than a real glass has, and the composition may really crystallise or unmix.", "cell": "Number 6 of 6. One cell's values scatter about the glass's.", "atoms_in_the_cell": {"S": 29, "Sb": 18, "Se": 53}, "structure": {"method": "A learned potential's quench, last relaxed in r²SCAN+rVV10 by our DFT code.", "cubic_cell_side_angstrom": 14.384, "positions_angstrom": {"S": [[5.69, 5.57, 1.66], [1.57, 5.75, 4.43], [12.34, 5.33, 0.38], [11.16, 3.76, 10.21], [11.33, 5.24, 11.55], [9.88, 2.67, 1.25], [12.96, 7.86, 3.27], [1.52, 8.32, 1.07], [2.68, 3.77, 7.56], [6.98, 10.17, 10.46], [7.5, 9.07, 1.66], [11.02, 0.16, 13.03], [8.37, 13.02, 11.44], [1.48, 7.74, 11.75], [6.28, 8.07, 7.55], [6.05, 6.13, 10.6], [2.64, 14.22, 11.87], [6.41, 12.09, 14.22], [11.5, 13.25, 4.72], [13.0, 2.43, 7.57], [10.24, 10.71, 13.18], [9.62, 7.09, 6.96], [12.84, 7.79, 9.35], [9.51, 12.19, 1.72], [9.14, 6.27, 0.29], [12.64, 4.37, 3.72], [0.96, 10.77, 12.76], [2.22, 1.31, 10.47], [6.47, 10.49, 4.62]], "Sb": [[6.82, 1.12, 5.99], [7.88, 8.57, 4.05], [0.28, 9.58, 2.83], [14.18, 1.16, 4.17], [4.57, 6.64, 6.5], [6.26, 11.16, 2.18], [9.33, 12.19, 4.19], [14.33, 8.62, 13.55], [4.01, 11.57, 13.87], [10.3, 4.17, 13.71], [10.7, 10.04, 1.26], [14.27, 5.89, 2.58], [10.1, 0.24, 10.72], [4.62, 8.85, 9.18], [3.24, 1.82, 6.1], [7.03, 9.32, 12.81], [8.28, 1.28, 0.01], [4.07, 2.89, 11.0]], "Se": [[11.45, 13.0, 6.97], [8.24, 11.31, 7.52], [12.31, 1.99, 13.03], [0.91, 3.35, 0.85], [0.74, 1.04, 0.47], [4.2, 10.94, 7.56], [13.75, 13.24, 10.8], [2.88, 0.72, 13.87], [8.51, 1.18, 4.01], [3.74, 8.59, 4.89], [11.63, 12.56, 10.04], [12.91, 8.9, 7.45], [2.03, 4.35, 11.55], [3.71, 12.72, 9.0], [7.74, 5.08, 9.53], [3.83, 10.5, 1.87], [5.66, 4.23, 14.19], [8.97, 10.14, 9.39], [5.83, 2.12, 0.76], [4.65, 3.61, 8.55], [5.3, 13.58, 4.93], [5.33, 3.0, 5.05], [1.52, 7.84, 5.14], [2.05, 2.41, 3.89], [12.29, 5.29, 5.67], [10.26, 2.02, 5.39], [9.32, 5.95, 2.41], [7.04, 6.65, 12.49], [0.07, 0.94, 6.79], [7.22, 4.77, 2.92], [0.36, 12.15, 7.51], [8.45, 2.82, 12.34], [14.03, 4.54, 13.58], [8.43, 5.56, 5.93], [5.58, 14.16, 9.2], [0.72, 9.82, 7.63], [12.61, 9.26, 10.97], [4.47, 9.32, 12.64], [13.03, 11.17, 1.44], [12.82, 2.29, 10.73], [9.04, 3.42, 6.82], [13.8, 12.35, 12.99], [6.49, 14.17, 11.39], [2.84, 7.08, 8.34], [10.46, 8.82, 12.1], [13.86, 4.44, 7.16], [1.86, 12.72, 5.76], [5.95, 13.73, 2.71], [0.7, 13.12, 3.78], [2.94, 6.32, 12.56], [9.52, 6.47, 9.16], [9.22, 13.49, 7.6], [10.22, 9.73, 4.41]]}}, "density": {"method": "The volume that VASP's r²SCAN+rVV10 gave after the learned potential's quench.", "known_error": "It was about 4% under the measured density in 32 chalcogenide glasses and films.", "g_per_cm3": 4.08}, "thermal_conductivity": {"method": "Calculated by the harmonic theory of Allen and Feldman, in r²SCAN+rVV10 without spin, by our plane-wave PAW DFT code. That relaxed the cell's atoms again at its volume, to 0.003 eV/Å, and found its force constants by perturbation theory, at 300 eV and Γ. They were interpolated to 4×4×4 wavevectors. The long-ranged forces of the Born charges are left out in this cell, where the filled and empty levels at that k-point, which may be a defect's, lie within 0.5 eV, and the levels there are smeared by 0.05 eV. A mode's diffusivity sums its couplings to the others by the heat flux, and we gave that sum's delta function a Gaussian's standard deviation of 0.4 meV, which is four spacings of the lower half of the modes. The modes have Bose–Einstein statistics, and the structure is frozen at every temperature. Anharmonicity, the long free paths of sound waves, any electrons' heat and a film's interfaces are left out.", "known_error": "It usually reads low, and it failed its check on changes. For about 35 chalcogenide glasses and films at room temperature, it gave a median of about 0.75 of the measured value, and 0.6 to 1.15 for eight in ten. Most bulk selenides read about 0.7, as did Ge₂Sb₂Te₅, the best-measured film, while one laboratory's films and two Te-rich glasses mostly read high. It followed the changes among bulk Ge–Ga–Se glasses, but among like tellurides it did worse than assuming none. Other temperatures are unchecked, and many such glasses soften or crystallise below 600 K.", "cautions": ["Some of these results are doubtful; see the notes after them."], "at_300_k_w_per_m_k": 0.128, "along_x_y_and_z_at_300_k_w_per_m_k": [0.117, 0.132, 0.134], "by_temperature_w_per_m_k": {"100 K": 0.119, "150 K": 0.124, "200 K": 0.126, "250 K": 0.127, "300 K": 0.128, "400 K": 0.129, "500 K": 0.129, "600 K": 0.129}, "notes_on_the_results": {"cautions": ["In this cell, some interpolated modes away from Γ are imaginary, and are left out."]}}, "run_times": ["r²SCAN+rVV10 relaxation, perturbation theory and Allen–Feldman sums in our DFT code (100 atoms): 799 s on 16 vCPUs (AMD EPYC)."]}